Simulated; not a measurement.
{"formula": "PtAg6Au5", "space_group": "C2/m", "property": "electric field gradients and quadrupole couplings", "method": {"name": "r²SCAN", "program": "dft", "known_error": "These runs use's own PAW data, which differ from the ground state's."}, "notes": ["The gradients are for atoms at rest. Vzz is the tensor's principal value of largest size. A coupling is the size of eQVzz/h, for the isotope's tabulated quadrupole moment Q (Stone, IAEA, INDC(NDS)-0833, 2021). A site's number counts its element's sites in the structure's order.", "Spin–orbit coupling is left out, which can move the gradients at and beside Pt and Au. In our tests it moved some heavy elements' by next to nothing, and Bi's in Bi₂Se₃ by over half.", "We haven't compared a gradient at Pt with measurement, so the known error doesn't cover it."], "caution": "Some of these results are doubtful; see the notes after them.", "structure": {"cell": {"a": 9.68, "b": 8.742, "c": 4.95, "beta": 100.93}, "sites": [["Pt", "2a", 0, 0, 0], ["Ag", "4i", 0.2495, 0, 0.7539], ["Ag", "8j", 0.2486, 0.1653, 0.25], ["Au", "2d", 0, 0.5, 0.5], ["Au", "4g", 0, 0.3304, 0], ["Au", "4h", 0, 0.1646, 0.5]], "relaxed_in": "r²SCAN", "starting_structure": "a calculated one from the Alexandria database"}, "values": {"sites": {"Pt": {"Vzz_1e21_V_per_m2": 4.2, "asymmetry": 0.21}, "Ag1": {"Vzz_1e21_V_per_m2": -4.19, "asymmetry": 0.21}, "Ag2": {"Vzz_1e21_V_per_m2": -4.14, "asymmetry": 0.27}, "Au1": {"Vzz_1e21_V_per_m2": 7.97, "asymmetry": 0.23, "Vzz_axis": "at 87° to its shortest bond (to Au)", "isotope": "197Au", "quadrupole_coupling_size_MHz": 105, "highest_NQR_line_MHz": 53.1}, "Au2": {"Vzz_1e21_V_per_m2": 10.4, "asymmetry": 0.49, "Vzz_axis": "at 89° to its shortest bond (to Au)", "isotope": "197Au", "quadrupole_coupling_size_MHz": 137, "highest_NQR_line_MHz": 71.3}, "Au3": {"Vzz_1e21_V_per_m2": 10.9, "asymmetry": 0.53, "Vzz_axis": "at 90° to its shortest bond (to Pt)", "isotope": "197Au", "quadrupole_coupling_size_MHz": 145, "highest_NQR_line_MHz": 75.7}}}, "ground_state": {"method": "r²SCAN", "program": "dft", "energy_above_hull_meV_per_atom": 24, "magnetic_order": "none"}, "notes_on_the_results": {"notes": ["At Au1, a coarser mesh of k-points changes the gradient by 6%.", "At Au2, a coarser mesh of k-points changes the gradient by 6%.", "At Au3, a coarser mesh of k-points changes the gradient by 6%.", "By Löwdin's projections in the DFT code, Au1's d orbitals hold 9.78 electrons, and dxy + dx²−y² − (dxz + dyz)/2 − dz² is −0.01, with z along the axis of Vzz; Au2's d orbitals hold 9.77 electrons, and dxy + dx²−y² − (dxz + dyz)/2 − dz² is −0.02, with z along the axis of Vzz; Au3's d orbitals hold 9.77 electrons, and dxy + dx²−y² − (dxz + dyz)/2 − dz² is −0.02, with z along the axis of Vzz. These counts move charge from anions to cations, so they compare only between sites with like neighbours, and to about 0.03 electron. A positive imbalance makes Vzz more positive, but uneven p orbitals, which aren't counted, often outweigh it.", "The gradient at Pt is what is left of large parts that cancel.", "The gradient at Au1, Au2 and Au3 is less sure than the known error says. Those of linear gold(I) were 11 to 38% too small, and those of square-planar gold(III) up to 1.9 mm/s off, most of all where the measured one is near zero.", "At Pt, Ag1 and Ag2, a coarser mesh of k-points may change the gradient by up to a quarter, or by 0.04 × 10²¹ V/m² where it is small."]}, "run_times": {"this_property": ["r²SCAN single point with electric field gradients (12 atoms, 1,008 k-points): 35 s on 16 vCPUs (Intel Xeon).", "r²SCAN single point with electric field gradients on a coarser k-mesh as a check (12 atoms, 500 k-points): 85 s on 4 vCPUs (Intel Xeon).", "r²SCAN single point (12 atoms, 500 k-points): 52 s on 16 vCPUs (Intel Xeon).", "Together these used 29 vCPU-minutes."]}}